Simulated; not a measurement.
{"formula": "ZrC", "space_group": "Fm-3m", "property": "surface energy and work function", "of": {"face": "(1 0 0)", "termination": "ZrC, with ZrC at 2.36 Å beneath it as cut"}, "method": {"name": "r²SCAN on a slab", "program": "dft", "known_error": "In our r²SCAN tests, work functions were 0.2 eV too low on average and up to 0.7 (37 faces of 16 crystals), and five elements' mean surface energies within 21% of measurement; compounds' are untested."}, "notes": ["The surface stress is rough: in our test on one face of a metal, it went from 0.8 to 1.9 N/m with the mesh and the thickness.", "The cut breaks 36.0 Zr–Zr (3.33 Å) and 18.0 Zr–C (2.36 Å) bonds per nm², for the two new faces together.", "The slab is bare and stoichiometric. A learned potential (PET-OMat) chose its cut and starting positions, from which r²SCAN relaxed it. A reconstruction may have been missed, and no other thickness was tried."], "structure": {"cell": {"a": 4.711}, "sites": [["Zr", "4a", 0, 0, 0], ["C", "4b", 0.5, 0.5, 0.5]], "relaxed_in": "r²SCAN", "starting_structure": "a measured one from the Crystallography Open Database", "slab": {"atoms": 14, "thickness_A": 16.5, "surface_cell": {"a": 3.33, "b": 3.33, "gamma": 90.0}}}, "values": {"surface_energy_J_per_m2": 1.71, "work_function_eV": 4.1, "tensile_surface_stress_averaged_over_directions_N_per_m": 2.9, "outer_atoms_move_out_from_slab_middle_A": {"Zr": -0.09, "C": -0.02}}, "measured": ["Measured on ZrC (Fm-3m): mean surface energy 0.9 J/m².", "Measured on ZrC (Fm-3m): work function 3.8 eV.", "Measured on ZrC (Fm-3m): work function 3.5 eV."], "ground_state": {"method": "r²SCAN", "program": "dft", "energy_above_hull_meV_per_atom": 0, "magnetic_order": "none"}, "run_times": {"this_property": ["The learned potential PET-OMat, first guess at the structure, which DFT may not use (2 atoms): 9 s on 4 vCPUs (AMD EPYC).", "The learned potential PET-OMat, screening and relaxations of candidate slabs, 3 runs (at most 112 atoms): from 18 s (1 face) to 34 s (7 faces) on 16 vCPUs, summing to 74 s.", "r²SCAN relaxation in a fixed cell, 4 runs (cell with vacuum, 5 steps): from 20 s (14 atoms, 121 k-points) to 4.2 min (36 atoms, 48 k-points) on 16 vCPUs (AMD EPYC), summing to 6.9 min.", "r²SCAN single point, 5 runs: from 12 s (14 atoms, 289 k-points, cell with vacuum) to 59 s (4 atoms, 4,080 k-points) on 4 vCPUs, summing to 2.6 min.", "r²SCAN single point, 3 runs (cell with vacuum): from 29 s (18 atoms, 204 k-points) to 80 s (36 atoms, 108 k-points) on 16 vCPUs (AMD EPYC), summing to 2.4 min.", "Together these used 3.0 vCPU-hours.", "These runs were for 4 cuts of its faces together."]}}